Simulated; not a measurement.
{"formula": "MgZn2O3", "space_group": "P-3m1", "property": "Seebeck coefficient against doping and temperature", "of": {"carriers": "holes"}, "method": {"name": "Boltzmann equation at a constant relaxation time, on r²SCAN's bands with spin–orbit coupling", "program": "The DFT code and BoltzTraP2 26.3.1", "known_error": "In our only tests with gaps over 1 eV in r²SCAN, on three oxides and TiCoSb, whose gaps reach 2.2 eV, it fell short of all 14 measured coefficients, typically by a third."}, "notes": ["BoltzTraP2 interpolated the bands from 365 k-points that symmetry leaves distinct, and misses further points near the edges by about 1 meV.", "Each mass is that of one parabolic band with as many holes and the same conductivity or Seebeck coefficient.", "The values without an axis are for grains of all orientations side by side.", "While one sign of carrier conducts, the coefficient depends on how the relaxation time changes with energy, and not on its length. The second set of values has scattering in proportion to the density of states, which in doped crystals missed measurements by more, nearly always falling short, and sometimes had the wrong sign.", "Doping only moves the Fermi level in the static crystal's bands, which is crude at 10²¹ per cm³. Phonon drag and polarons are left out, and whether the crystal can be so doped or so heated isn't calculated.", "The remaining notes are on the crystal's structure and ground state.", "The gap in r²SCAN is typically 20 to 30% too narrow, by our tests."], "caution": "Some of these results are doubtful; see the notes after them.", "values": {"net_doping_per_cm3": [1e+18, 1e+19, 1e+20, 1e+21], "seebeck_coefficient_microvolt_per_K": {"300 K": [716, 518, 326, 179], "600 K": [864, 666, 468, 280], "900 K": [910, 712, 514, 317]}, "seebeck_coefficient_with_scattering_by_density_of_states_microvolt_per_K": {"300 K": [614, 417, 228, 72], "600 K": [748, 550, 354, 179], "900 K": [839, 641, 444, 258]}, "seebeck_coefficient_by_axis_microvolt_per_K": {"a": {"300 K": [713, 515, 322, 168], "600 K": [852, 654, 457, 269], "900 K": [903, 704, 506, 310]}, "c": {"300 K": [732, 535, 346, 224], "600 K": [900, 702, 504, 312], "900 K": [930, 732, 534, 335]}}, "conductivity_over_relaxation_time_1e18_per_ohm_m_s": {"300 K": [0.013, 0.13, 1.3, 13], "600 K": [0.013, 0.13, 1.3, 13], "900 K": [0.013, 0.13, 1.3, 13]}, "conductivity_over_relaxation_time_by_axis_1e18_per_ohm_m_s": {"a": {"300 K": [0.016, 0.16, 1.6, 16], "600 K": [0.015, 0.15, 1.5, 15], "900 K": [0.014, 0.14, 1.4, 14]}, "c": {"300 K": [0.0071, 0.071, 0.71, 7.6], "600 K": [0.0095, 0.096, 0.96, 10], "900 K": [0.01, 0.1, 1.0, 11]}}, "fermi_level_below_the_valence_band_top_eV": {"300 K": [-0.13, -0.07, -0.01, 0.07], "600 K": [-0.35, -0.23, -0.11, 0.02], "900 K": [-0.59, -0.42, -0.24, -0.05]}, "conductivity_mass_in_electron_masses": {"300 K": [2.1, 2.1, 2.1, 2.1], "600 K": [2.1, 2.1, 2.1, 2.1], "900 K": [2.2, 2.2, 2.2, 2.2]}, "seebeck_mass_in_electron_masses": {"300 K": [5.6, 5.6, 5.8, 8.0], "600 K": [8.8, 8.8, 8.9, 9.3], "900 K": [8.4, 8.4, 8.4, 8.4]}, "highest_power_factor_over_relaxation_time_1e10_W_per_m_K2_s": {"300 K": 42, "600 K": 100, "900 K": 130}, "doping_at_that_power_factor_per_cm3": {"300 K": 1e+21, "600 K": 1e+21, "900 K": 1e+21}, "seebeck_coefficient_at_that_power_factor_microvolt_per_K": {"300 K": 179, "600 K": 280, "900 K": 317}, "gap_of_these_bands_eV": 2.61}, "structure": {"cell": {"a": 3.006, "c": 7.342}, "sites": [["Mg", "1a", 0, 0, 0], ["Zn", "2d", "1/3", "2/3", 0.3317], ["O", "1b", 0, 0, 0.5], ["O", "2d", "1/3", "2/3", 0.8386]], "relaxed_in": "r²SCAN", "starting_structure": "a calculated one from the Alexandria database"}, "ground_state": {"method": "r²SCAN", "program": "dft", "energy_above_hull_meV_per_atom": 68, "magnetic_order": "none"}, "notes_on_the_results": {"notes": ["The bands have a gap of 2.61 eV, against a gap of 2.62 eV without spin–orbit coupling.", "Within 0.3 eV of their top, the valence bands have maxima at Γ (one valley, shared by 2 bands), at L (3 valleys, 0.12 eV lower) and at L (3 valleys, 0.16 eV lower). Valleys with a barrier of under 15 meV between them count as one.", "The highest power factor is sought among the dopings of 10¹⁷ to 10²¹ per cm³ that give the coefficient the carriers' own sign, and leave the Fermi level within 0.5 eV of the gap. At 300, 600 and 900 K it is still rising at one of those limits.", "The remaining notes are on the crystal's structure and ground state.", "Another structure of this formula, one from Alexandria in space group Cc, lies 21 meV per atom below the crystal."]}, "run_times": {"this_property": ["r²SCAN+SOC single point with band energies, 2 runs (6 atoms, 144 k-points): 13 s (bands at 79 k-points) and 17 s (bands at 69 k-points) on 4 vCPUs (Intel Xeon).", "r²SCAN+SOC single point with band energies (6 atoms, 144 k-points, bands at 237 k-points): 12 s on 16 vCPUs (Intel Xeon).", "BoltzTraP2, band interpolation and Boltzmann transport (6 atoms, 8 bands, 365 irreducible k-points): 8 s on 4 vCPUs (AMD EPYC).", "BoltzTraP2, band interpolation and search for valleys (6 atoms, 8 bands, 365 irreducible k-points): 4 s on 4 vCPUs (AMD EPYC).", "Together these used 6.0 vCPU-minutes."]}}